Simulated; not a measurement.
{"formula": "HgSb4S8", "space_group": "C2/c", "property": "relaxed structure and ground state", "method": {"name": "LAK", "program": "VASP 6.6.1", "in_general": "The crystal is relaxed with density functional theory in VASP, a plane-wave PAW code, using LAK, a meta-GGA functional, with spin. DFT starts from a learned potential's guess (PET-MAD or PET-OMat) where that lies near the starting structure, and from the starting structure too where the guess goes far. A few collinear magnetic orders are tried wherever a moment survives, and the relaxation keeps the starting symmetry unless such an order lowers it. All this is at 0 K, for perfectly ordered crystals, without zero-point energy, spin–orbit coupling, a Hubbard U or long-range dispersion forces. VASP gives the energies, forces and stresses, and our own optimiser moves the atoms and the cell, with the stress corrected for the finite cutoff."}, "values": {"volume_Å3_per_atom": 28.54, "density_g_per_cm3": 4.23, "formation_energy_eV_per_atom": -0.265, "band_gap_eV": 2.06, "least_direct_gap_eV": 2.3, "magnetic_order": "none"}, "structure": {"cell": {"a": 22.369, "b": 4.44, "c": 30.788, "beta": 103.91}, "sites": [["Hg", "4a", 0, 0, 0], ["Hg", "4e", 0, 0.5036, 0.25], ["Sb", "8f", 0.0689, 0.1455, 0.8694], ["Sb", "8f", 0.0712, 0.3562, 0.1192], ["Sb", "8f", 0.2163, 0.3911, 0.0432], ["Sb", "8f", 0.2169, 0.1714, 0.7909], ["S", "8f", 0.0388, 0.0259, 0.671], ["S", "8f", 0.0361, 0.4759, 0.4215], ["S", "8f", 0.0905, -0.0141, 0.5589], ["S", "8f", 0.0884, 0.5008, 0.3104], ["S", "8f", 0.1843, 0.4505, 0.2291], ["S", "8f", 0.1847, 0.0372, 0.979], ["S", "8f", 0.2246, 0.0281, 0.6486], ["S", "8f", 0.2242, 0.4783, 0.8984]], "relaxed_in": "LAK", "starting_structure": "a measured one from the Crystallography Open Database", "before_relaxation": {"space_group": "C2/c", "cell": {"a": 21.426, "b": 3.995, "c": 30.154, "beta": 104.26}, "sites": [["Hg", "4a", 0, 0, 0], ["Hg", "4e", 0, 0.4966, 0.25], ["Sb", "8f", 0.0747, 0.062, 0.8695], ["Sb", "8f", 0.0751, 0.4411, 0.1194], ["Sb", "8f", 0.2133, 0.435, 0.0423], ["Sb", "8f", 0.2137, 0.1015, 0.7917], ["S", "8f", 0.0394, 0.0128, 0.6727], ["S", "8f", 0.0387, 0.4879, 0.4226], ["S", "8f", 0.0936, 0.0013, 0.5595], ["S", "8f", 0.0937, 0.4915, 0.3101], ["S", "8f", 0.1814, 0.4673, 0.2278], ["S", "8f", 0.1817, 0.0138, 0.978], ["S", "8f", 0.2224, 0.0226, 0.6487], ["S", "8f", 0.2219, 0.4866, 0.8986]]}}, "measured": ["Measured at an unlisted temperature: a = 21.426 Å, b = 3.995 Å, c = 30.154 Å and β = 104.26° (Borisov et al., Crystallography Reports 55, 224, 2010; COD 9017849). The relaxed volume is 18.6% larger. In the measured cell, the relaxed fractional coordinates put every atom within 0.36 Å of its measured place."], "notes_on_the_results": {"notes": ["Relaxed HgSb₄S₈: space group C2/c, 52 atoms in the primitive cell, 28.54 Å³ per atom, 4.23 g/cm³", "Neighbours: Hg1 and Hg2 have 2 S at 2.37 Å (179 to 180° apart) [2 more S at 3.45 to 3.47 Å]. Sb1 and Sb3 have 3 S at 2.49 to 2.56 Å [SbS₃ trigonal pyramid]. Sb2 has 4 S (3 at 2.48 to 2.55 and 1 at 3.34 Å) [SbS₃ trigonal pyramid; 1 more S at 3.54 Å]. Sb4 has 7 S (3 at 2.49 to 2.55 and 4 at 3.33 to 3.55 Å) [SbS₃ trigonal pyramid]. S1 and S5 have 3 Sb (2 at 2.49 to 2.55 and 1 at 3.33 to 3.34 Å, the nearest two 102 to 103° apart). S2 and S6 have 2 Sb at 2.48 to 2.55 Å (92 to 102° apart). S3 and S4 have 1 Hg at 2.37 Å and 1 Sb at 2.51 to 2.52 Å (Hg–S–Sb 108°). S7 and S8 have 1 S at 2.06 Å and 1 Sb at 2.55 to 2.56 Å (S–S–Sb 100 to 106°). The shortest Sb–Sb distance is 3.59 Å and Hg–Sb 3.95 Å.", "The strongest bonds, judged by their lengths, form layers, and the shortest contact between those is Sb–S at 3.40 Å.", "DFT ends in this structure both from the starting structure and from a learned potential's guess.", "Formation energy: −0.265 eV per atom, from fcc Hg (space group Fm-3m, not its usual form), rhombohedral Sb (space group R-3m) and orthorhombic S₈ (space group Fddd).", "Magnetism: no moments survive from a start with parallel spins.", "Band gap (LAK): 2.06 eV, indirect, from a point near k = (0.24, 0.27, −0.01) to a point near k = (0.5, 0, −0.5). The least direct gap is 2.30 eV, at a point near k = (0.43, 0.27, 0.25). Here k is in the reciprocal axes of the conventional cell."]}, "run_times": {"this_calculation": ["The learned potential PET-MAD, first guess at the structure, which DFT may not use (52 atoms): 16 s on 4 vCPUs (Intel Xeon).", "VASP, LAK single point, 2 runs (52 atoms, 12 k-points, spin-polarised, light settings): 35 to 76 min each on 16 vCPUs (Intel Xeon).", "The learned potential PET-OMat, finite-difference Hessian to precondition DFT's relaxation, 5 runs (52 atoms): 15 to 16 s each on 4 vCPUs, summing to 78 s.", "VASP, LAK relaxation, 4 runs (52 atoms): from 2.1 h (12 k-points, 10 steps) to 3.1 h (12 k-points, 17 steps) on 32 vCPUs (AMD EPYC), summing to 10 h.", "VASP, LAK relaxation (52 atoms, 5 k-points, 8 steps): 83 min on 16 vCPUs (AMD EPYC).", "VASP, LAK single point with band energies (52 atoms, 12 k-points, bands at 85 k-points): 2.4 h on 32 vCPUs (AMD EPYC).", "Together these used 452 vCPU-hours."]}}